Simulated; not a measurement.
{"formula": "Ag2HgSiTe4", "space_group": "I-42m", "property": "effective masses", "method": {"name": "r²SCAN+rVV10 without spin–orbit coupling or phonons, as the bare bands' conductivity masses, averaged over each edge's carriers at 300 K", "program": "The DFT code and BoltzTraP2 26.3.1"}, "notes": ["A carrier's mass is the harmonic mean over directions.", "The distance to the next band is the least at one k-point, among the states within 0.1 eV of the edge.", "A density-of-states mass gives the effective density of states at 300 K, and can lie under the conductivity mass where a band isn't parabolic.", "Spin–orbit coupling on its heavy atoms can change the masses markedly.", "Spin–orbit coupling splits a degenerate valence top, and can make the holes' density-of-states mass lighter.", "The remaining notes are on the crystal's structure and ground state.", "r²SCAN+rVV10 puts Cu's and Ag's filled d levels too high, so such a compound's gap is typically 0.6 to 1.1 eV too narrow, and can close.", "With spin–orbit coupling a gap in r²SCAN+rVV10 is usually too narrow, so it needn't be nearer the real one than the gap without."], "caution": "Some of these results are doubtful; see the notes after them.", "values": {"electron_mass_mₑ": 0.062, "electron_masses_by_direction_mₑ": {"in the ab plane": 0.056, "along c": 0.078}, "electron_density_of_states_mass_mₑ": 0.052, "effective_density_of_conduction_states_at_300_K_per_cm3": 3e+17, "conduction_bottom_at": "Γ", "distance_to_the_next_conduction_band_eV": 1.56, "hole_mass_mₑ": 0.48, "hole_masses_by_direction_mₑ": {"in the ab plane": 0.49, "along c": 0.46}, "hole_density_of_states_mass_mₑ": 1.0, "effective_density_of_valence_states_at_300_K_per_cm3": 2.5e+19, "valence_top_at": "Γ", "distance_to_the_next_valence_band_eV": 0.0}, "structure": {"cell": {"a": 6.281, "c": 12.567}, "sites": [["Ag", "4d", 0, 0.5, 0.25], ["Hg", "2a", 0, 0, 0], ["Si", "2b", 0, 0, 0.5], ["Te", "8i", 0.227, 0.227, 0.3779]], "relaxed_in": "r²SCAN+rVV10", "starting_structure": "a calculated one, made by putting other elements into a structure from the Materials Project or the Crystallography Open Database and relaxing it with the learned potential PET-OMat"}, "ground_state": {"method": "r²SCAN+rVV10", "program": "dft", "energy_above_hull_meV_per_atom": 15, "magnetic_order": "none"}, "notes_on_the_results": {"notes": ["Two bands meet at the valence top.", "Spin–orbit coupling may invert these bands, which would make these masses false.", "The gap of these bands, 0.22 eV, is well under HSE06's with spin–orbit coupling, 0.44, so a light band's mass is probably too light."], "on_the_method": {"known_error": "These bands' gap is far from HSE06's, which our tests don't cover, and a light band's mass can then be off by a factor of two or more."}}, "run_times": {"this_property": ["r²SCAN+rVV10 single point with band energies (8 atoms, 5×5×5 k-mesh, bands at 27 k-points): 37 s on 4 vCPUs (Intel Xeon).", "r²SCAN+rVV10 single point with band energies, 5 runs (8 atoms, 5×5×5 k-mesh): from 21 s (bands at 249 k-points) to 61 s (bands at 320 k-points) on 16 vCPUs, summing to 3.0 min.", "BoltzTraP2, band interpolation and Boltzmann transport (8 atoms, 4 bands, 630 irreducible k-points): 15 s on 4 vCPUs (AMD EPYC).", "Together these used 51 vCPU-minutes."]}}